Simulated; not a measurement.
{"material": "amorphous Zr₈₃Ba₁₇ oxide", "family": "optical oxide films and glasses", "design": {"base": "Zr", "second": "Ba", "second_percent": 17, "third": null, "third_percent": 0, "fourth": null, "fourth_percent": 0}, "nominal_atomic_percent": {"Ba": 6.01, "O": 64.66, "Zr": 29.33}, "method": "One cell of this glass, which learned potentials quenched from the melt and DFT then relaxed. One cell's values scatter about the glass's. Springs kept the hot anions from pairing. So fast a quench leaves more disorder than a real glass has, and the composition may really crystallise or unmix. VASP then calculated the cells in r²SCAN+rVV10 at one k-point, without spin. A cell counts as relaxed if no force is over 0.15 eV/Å. A learned potential proposes how the ions follow a strain or a field, and directions in which it slides are pinned. That can leave one cell's modulus a fifth too high. The moduli are Voigt's averages, an upper bound. Neighbours are counted within 1.32 times the cation's usual distance to its three nearest anions, and their means are over the cations. The mean bond length averages each kind of bond's median. The formation energy is from the elements' crystals and molecules, whose runs had their own cutoff and k-meshes, with no correction. The electrons' responses are plain r²SCAN's. The spectrum is of independent electrons on a finer mesh, with the empty bands raised by HSE06's shift. Tauc's line is fitted where α is 30,000 to 200,000 per cm, and no gap is given where it ends well below the cells' lowest transitions. The index is at 633 nm, from ε∞ in a finite field, with that spectrum's dispersion.", "check_against_measurements": {"summary": "Against measurements on dense films and bulk glasses of oxides and oxynitrides, this method's mean error, and its root-mean-square error in a change, were: density 1% low and 5% (45 cases); Young's modulus 18% low and 21% (29 cases); index 1% high and 3% (34 cases); dielectric constant κ 3% low and 37% (76 cases); Tauc gap 13% low and 23% (31 cases, and 1 with no value). Over amorphous materials of all sorts, they were 1% high and 2% for 50 bond lengths, and 1% high and 13% for 53 coordination numbers. No formation energy or thermal conductivity was compared.", "properties": {"density": {"bar": "met", "least_change_taken_as_resolved": "12%"}, "Young's modulus": {"bar": "missed, with an error in a change of 21% (23% among films), against a bar of 11% and 64% for predicting no change", "least_change_taken_as_resolved": "26%"}, "refractive index": {"bar": "missed, with an error in a change of 4.1% among films, against a bar of 3.5% and 19% for predicting no change", "least_change_taken_as_resolved": "7%"}, "dielectric constant κ": {"bar": "missed, with an error in a change of 37% (45% among films), against a bar of 15% and 90% for predicting no change", "least_change_taken_as_resolved": "57%"}, "Tauc gap": {"bar": "missed, with an error in a change of 23%, against a bar of 9% and 39% for predicting no change", "least_change_taken_as_resolved": "26%"}, "mean bond length": {"bar": "missed, with an error in a change of 2.7% among films, against a bar of 2% and 22% for predicting no change", "least_change_taken_as_resolved": "4%"}, "mean coordination number": {"bar": "missed, with an error in a change of 13% (15% among films), against a bar of 10% and 69% for predicting no change", "least_change_taken_as_resolved": "17%"}}}, "known_limit": "In the comparison with measurements, five of nine films with much La or Zr had a calculated κ of 1.6 to 1.8 times the measured one, though two of LaLuO₃ had a third too little. So a rise in κ that comes from adding either may not be real.", "atoms_in_the_cell": {"Ba": 6, "O": 64, "Zr": 29}, "density_g_per_cm3": 5.392, "youngs_modulus_gpa": 119.879, "mean_coordination": 6.314, "mean_bond_length_angstrom": 2.242, "formation_energy_ev_per_atom": -3.62, "bulk_modulus_gpa": 108.77, "shear_modulus_gpa": 45.536, "failures": [], "structure_from_the_learned_potential": {"cubic_cell_side_angstrom": 11.137, "positions_angstrom": {"Ba": [[1.963, 0.671, 2.253], [5.272, 1.978, 1.568], [3.412, 11.095, 6.195], [1.519, 5.004, 2.141], [7.136, 0.087, 6.524], [2.04, 2.18, 9.522]], "O": [[9.025, 4.784, 8.877], [7.036, 2.005, 3.418], [10.57, 0.854, 2.182], [6.149, 6.609, 9.764], [10.478, 4.593, 6.064], [5.374, 9.965, 7.986], [3.604, 8.612, 4.762], [10.672, 1.193, 4.925], [6.915, 9.043, 1.93], [0.996, 4.508, 9.46], [10.262, 2.292, 7.521], [7.397, 4.93, 6.076], [8.121, 0.087, 2.096], [1.828, 8.737, 10.352], [3.788, 9.67, 2.116], [8.93, 7.366, 5.45], [5.571, 10.67, 4.535], [10.725, 9.522, 9.306], [0.189, 6.559, 0.477], [5.902, 3.472, 10.458], [9.403, 3.155, 2.609], [10.887, 1.183, 10.209], [6.901, 4.892, 3.298], [0.505, 8.364, 6.41], [8.15, 2.441, 5.604], [9.264, 7.401, 10.108], [5.185, 3.286, 6.411], [8.37, 1.957, 11.137], [4.126, 5.484, 4.639], [8.631, 7.174, 1.916], [1.174, 2.785, 0.933], [0.605, 6.973, 8.818], [5.192, 6.897, 6.776], [3.343, 0.724, 0.03], [7.396, 2.886, 8.383], [7.331, 8.044, 7.554], [4.425, 4.554, 1.552], [9.36, 10.087, 7.064], [9.72, 4.321, 0.313], [10.762, 8.514, 3.832], [3.086, 7.718, 7.894], [1.601, 6.75, 4.573], [1.594, 3.501, 4.336], [2.201, 2.381, 6.61], [9.558, 9.563, 0.809], [6.031, 0.296, 10.941], [6.101, 7.448, 4.102], [1.309, 8.92, 1.616], [1.5, 10.33, 4.422], [2.718, 10.477, 8.593], [2.573, 5.227, 6.821], [4.519, 8.875, 10.311], [4.52, 2.848, 4.015], [8.495, 11.015, 9.198], [4.554, 1.402, 8.504], [3.992, 4.469, 9.112], [8.957, 10.425, 4.373], [3.205, 6.362, 10.669], [7.342, 5.264, 0.522], [5.389, 7.039, 1.119], [7.299, 9.083, 10.228], [0.652, 10.908, 7.181], [10.28, 5.659, 3.402], [3.213, 7.077, 2.436]], "Zr": [[0.398, 2.732, 5.793], [3.319, 3.686, 5.399], [7.288, 7.492, 0.378], [10.722, 6.607, 5.084], [10.313, 0.448, 8.451], [8.731, 8.915, 8.761], [8.757, 5.083, 2.217], [4.993, 5.326, 10.86], [8.989, 1.325, 3.52], [6.481, 3.377, 4.683], [1.354, 9.047, 8.27], [10.786, 10.07, 5.455], [3.317, 6.947, 5.909], [10.443, 2.271, 0.813], [5.288, 9.233, 3.362], [10.56, 5.677, 9.945], [8.817, 3.766, 7.054], [5.012, 5.947, 2.854], [5.348, 8.082, 8.495], [1.83, 8.534, 3.537], [7.867, 10.983, 0.078], [7.056, 6.878, 5.829], [11.128, 8.478, 0.049], [8.86, 9.246, 2.667], [7.936, 3.713, 10.321], [3.237, 8.226, 0.628], [5.36, 3.108, 8.401], [4.375, 10.873, 9.809], [2.346, 5.822, 8.806]]}}, "structure_relaxed_by_dft": {"cubic_cell_side_angstrom": 11.144, "positions_angstrom": {"Ba": [[1.961, 0.688, 2.258], [5.288, 1.971, 1.572], [3.415, 11.115, 6.197], [1.536, 5.03, 2.134], [7.142, 0.085, 6.536], [2.032, 2.182, 9.51]], "O": [[9.025, 4.775, 8.885], [7.047, 2.013, 3.41], [10.569, 0.855, 2.168], [6.145, 6.616, 9.767], [10.484, 4.606, 6.073], [5.375, 9.982, 7.984], [3.608, 8.624, 4.761], [10.683, 1.184, 4.925], [6.911, 9.047, 1.903], [0.988, 4.514, 9.44], [10.266, 2.294, 7.516], [7.39, 4.939, 6.094], [8.126, 0.064, 2.115], [1.846, 8.764, 10.363], [3.793, 9.704, 2.101], [8.952, 7.384, 5.46], [5.584, 10.672, 4.536], [10.734, 9.536, 9.312], [0.174, 6.541, 0.489], [5.896, 3.467, 10.463], [9.409, 3.155, 2.61], [10.887, 1.195, 10.213], [6.911, 4.894, 3.305], [0.554, 8.367, 6.411], [8.145, 2.437, 5.616], [9.269, 7.397, 10.107], [5.18, 3.273, 6.415], [8.368, 1.944, 0.019], [4.138, 5.494, 4.65], [8.625, 7.169, 1.931], [1.172, 2.806, 0.928], [0.604, 7.009, 8.881], [5.199, 6.941, 6.752], [3.345, 0.736, 0.024], [7.396, 2.874, 8.392], [7.338, 8.062, 7.55], [4.43, 4.554, 1.562], [9.376, 10.099, 7.07], [9.71, 4.317, 0.303], [10.773, 8.523, 3.837], [3.099, 7.717, 7.917], [1.6, 6.746, 4.567], [1.594, 3.495, 4.327], [2.196, 2.391, 6.615], [9.569, 9.538, 0.813], [6.045, 0.291, 10.938], [6.123, 7.459, 4.088], [1.31, 8.887, 1.615], [1.501, 10.345, 4.422], [2.729, 10.492, 8.596], [2.574, 5.238, 6.831], [4.531, 8.887, 10.319], [4.513, 2.837, 4.019], [8.499, 11.011, 9.208], [4.542, 1.412, 8.512], [3.99, 4.483, 9.124], [8.968, 10.423, 4.387], [3.188, 6.357, 10.705], [7.331, 5.261, 0.523], [5.386, 7.037, 1.112], [7.302, 9.079, 10.222], [0.658, 10.916, 7.194], [10.292, 5.652, 3.398], [3.248, 7.106, 2.466]], "Zr": [[0.394, 2.736, 5.792], [3.316, 3.693, 5.397], [7.288, 7.494, 0.376], [10.73, 6.579, 5.079], [10.317, 0.447, 8.457], [8.741, 8.921, 8.762], [8.755, 5.081, 2.213], [4.994, 5.326, 10.876], [8.997, 1.319, 3.522], [6.482, 3.373, 4.686], [1.361, 9.061, 8.276], [10.794, 10.076, 5.458], [3.305, 6.963, 5.921], [10.447, 2.285, 0.812], [5.281, 9.241, 3.354], [10.557, 5.671, 9.952], [8.814, 3.767, 7.062], [5.019, 5.961, 2.862], [5.359, 8.096, 8.497], [1.822, 8.545, 3.543], [7.875, 10.973, 0.092], [7.071, 6.89, 5.821], [11.143, 8.462, 0.03], [8.872, 9.234, 2.68], [7.932, 3.696, 10.327], [3.249, 8.234, 0.626], [5.36, 3.117, 8.405], [4.382, 10.89, 9.815], [2.351, 5.832, 8.823]]}}, "run_times": ["melt and quench on the learned potential PET-MAD-S 1.6 (with VASP's single points, to correct its pressure), 6 runs (99 atoms): 5,586 to 9,269 s each on 4 vCPUs (AMD EPYC).", "r²SCAN+rVV10 relaxation in VASP, 6 runs (99 atoms): 263 to 532 s each on 16 vCPUs (AMD EPYC, Intel Xeon).", "r²SCAN response to a field in VASP, 4 runs (99 atoms): 1,994 to 2,758 s each on 16 vCPUs (AMD EPYC).", "r²SCAN+rVV10 force constants in VASP, 4 runs (99 atoms): 642 to 889 s each on 16 vCPUs (AMD EPYC, Intel Xeon).", "r²SCAN+rVV10 elastic constants in VASP, 6 runs (99 atoms): 854 to 1,767 s each on 16 vCPUs (AMD EPYC, Intel Xeon).", "HSE06 levels in VASP, 4 runs (99 atoms): 313 to 685 s each on 16 vCPUs (AMD EPYC).", "r²SCAN optical spectrum in VASP, 4 runs (99 atoms): 670 to 1,526 s each on 16 vCPUs (AMD EPYC, Intel Xeon)."]}